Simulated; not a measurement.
{"subject": "Segregation of B as an interstitial to the coincidence interface of Al-terminated θ-CuAl2(001) with Ta-terminated WC-type TaN(0001)", "series": ["Guests as interstitials at the coincidence interface of Al-terminated θ-CuAl2(001) with Ta-terminated WC-type TaN(0001), in which the guest changes", "B as an interstitial at the interfaces of CuAl2 (θ phase), in which the other material or the faces that meet changes"], "method": "Plane-wave PAW r²SCAN, at a cutoff of 510 eV, with no spin–orbit coupling, zero-point energy or entropy. The periodic cell has 198 sites and one guest for every 1.08 nm² of the interface, 8.5 Å from its images. Its size is fixed, and its second interface, whose atoms are held, is 13.0 Å away across the CuAl2. The learned potential PET-MAD proposed forms at the interface from 66 starts. r²SCAN relaxed 7 of those forms, mostly the likeliest to be lowest. The perfect crystal, in a cell of 96 sites, was searched likewise. Throughout, the perfect crystal included, the guest is an added atom. It may prefer another sort of site, which isn't compared here. A guest beside a vacancy wasn't tried, and a large one may lie lower there. Nor was it tried on the sites of the TaN or inside that, where it may lie lower. Relaxations ran to 0.015 eV/Å, looser than the program's default, on 4 k-points with a Gaussian smearing of 0.25 eV. Each energy is a single point on 22 k-points, at a smearing of 0.15 eV, with a search for lower electronic states, extrapolated to no smearing. In those the program solves a few k-points and interpolates to the rest, which isn't its default, and the search's trials take a coarser mesh. The other cells' meshes are about as dense. The other methods are such single points on r²SCAN's lowest structures, scaled to their own volume of CuAl2: PBEsol (480 eV, lengths × 1.0011) and RPBE (480 eV, lengths × 1.0199). Neighbours are an element's atoms up to 1.25 times as far as its nearest. A Bader charge is left out where the program warned that the basins are ill-defined. A segregation energy is a form's energy less that of the guest's lowest form in the perfect crystal, so a negative one means that the interface binds it. Whether the guest would dissolve or precipitate isn't tested.", "known_errors": "In our tests on 6 cases at interfaces, twice the area moved the lowest segregation energy by 0.04 eV on average (8% of the mean size, and at most 0.11 eV), and the change in the work of separation by 0.07 eV on average (8% of the mean size, and at most 0.18 eV). Harder searches on other potentials found a form over 0.05 eV lower, in the bulk or at the interface, in none of 20 random cases, and on the faces in 4 of 20. None of those tests had a compound wire or SiO2. An added guest in a conducting compound has many forms. ", "lab_check": "Too few measurements could be compared to pass or fail our segregation energies at interfaces. Against the only one, a loosely measured enthalpy at Al's interface with Al₂O₃, r²SCAN bound the guest too weakly, by 57% of the measured size.", "clean_interface": {"method": "r²SCAN", "surface_cells_of_wire_and_partner": [3, 15], "angle_between_their_shortest_lattice_vectors_deg": 15.0, "wire_strain_percent": 0, "partner_principal_strains_percent": [0.1, -3.7], "wire_thickness_A": 13.0, "partner_thickness_A": 11.0, "wire_atoms_in_a_full_layer": 18, "wire_atoms_added_at_the_interface": 3, "wires_outer_layers": [{"atoms": 15, "spacing_from_the_partners_first_layer_A": 2.29}], "pairs_across_the_interface": {"Al-N": {"shortest_A": 3.65}, "Al-Ta": {"shortest_A": 2.73, "within_3.49_A": {"pairs_per_nm2": 41.7, "mean_A": 2.83}}, "Cu-Ta": {"shortest_A": 4.0}}, "work_of_separation_J_m2": 4.26, "parted_face": "The faces keep the interface's own arrangement or number of atoms, so they aren't both perfect.", "work_of_adhesion_against_a_perfect_face_J_m2": 3.75, "work_of_parting_one_layer_within_the_wire_J_m2": 2.36, "found_by": "learned potentials' searches over translations and the number of the wire's formula units, with the lowest forms relaxed in r²SCAN. The orientation and termination were chosen, and the interface was kept sharp.", "antisites": "Unlike atoms of the wire have changed places beside the clean interface, so some may lie on the other element's sites. Sites here are named by their atoms in the clean cell. So a guest or vacancy in such an atom's place is really on the other sublattice, and its binding includes that antisite's removal, while the other element in its place restores the crystal's order."}, "in_the_perfect_crystal": [{"form": "interstitial", "r²SCAN": {"nearest_site_of_the_clean_cell_A": 1.43, "guest_to_neighbours_A": {"Al": [2.01, 2.11, 2.11, 2.31, 2.38], "Cu": [2.34, 2.34]}, "guest_Voronoi_volume_A3": 10.2, "largest_move_of_the_host_A": 0.59, "guest_Bader_charge_e": -2.77}}, {"form": "interstitial", "r²SCAN": {"nearest_site_of_the_clean_cell_A": 1.49, "guest_to_neighbours_A": {"Al": [2.07, 2.12, 2.12, 2.44, 2.44], "Cu": [2.44, 2.44, 2.45, 2.45]}, "guest_Voronoi_volume_A3": 9.8, "largest_move_of_the_host_A": 0.58, "guest_Bader_charge_e": -2.59, "above_the_lowest_eV": 0.23}}], "at_the_interface": [{"form": "interstitial, 3.3 Å from the plane", "such_places_per_nm2": 0.93, "r²SCAN": {"nearest_site_of_the_clean_cell_A": 1.78, "guest_to_neighbours_A": {"Cu": [2.0, 2.1], "Al": [2.11, 2.2, 2.23, 2.27]}, "guest_Voronoi_volume_A3": 10.9, "largest_move_of_the_host_A": 0.41, "guest_Bader_charge_e": -2.25, "segregation_energy_eV": -0.61}}, {"form": "interstitial, 2.8 Å from the plane", "such_places_per_nm2": 0.93, "r²SCAN": {"nearest_site_of_the_clean_cell_A": 2.11, "guest_to_neighbours_A": {"Al": [2.18, 2.21, 2.22, 2.3, 2.34, 2.34], "Cu": [2.34, 2.42]}, "guest_Voronoi_volume_A3": 10.5, "largest_move_of_the_host_A": 0.29, "guest_Bader_charge_e": -2.96, "segregation_energy_eV": -0.54}}, {"form": "interstitial, 2.5 Å from the plane", "such_places_per_nm2": 0.93, "r²SCAN": {"nearest_site_of_the_clean_cell_A": 1.92, "guest_to_neighbours_A": {"Al": [2.12, 2.13, 2.24, 2.28, 2.29, 2.32], "Cu": [2.8]}, "guest_Voronoi_volume_A3": 11.4, "largest_move_of_the_host_A": 0.43, "guest_Bader_charge_e": -3.3, "segregation_energy_eV": -0.5}}, {"form": "interstitial, 3.0 Å from the plane", "such_places_per_nm2": 0.93, "r²SCAN": {"nearest_site_of_the_clean_cell_A": 1.93, "guest_to_neighbours_A": {"Al": [2.19, 2.22, 2.25, 2.28, 2.43, 2.53], "Cu": [2.31]}, "guest_Voronoi_volume_A3": 11.4, "largest_move_of_the_host_A": 0.27, "guest_Bader_charge_e": -2.74, "segregation_energy_eV": -0.34}}, {"form": "interstitial, 2.8 Å from the plane", "such_places_per_nm2": 0.93, "r²SCAN": {"nearest_site_of_the_clean_cell_A": 1.94, "guest_to_neighbours_A": {"Al": [2.12, 2.21, 2.23, 2.3, 2.41, 2.65], "Cu": [2.16, 2.35]}, "guest_Voronoi_volume_A3": 10.5, "largest_move_of_the_host_A": 0.31, "guest_Bader_charge_e": -2.75, "segregation_energy_eV": -0.32}}, {"form": "interstitial, 0.5 Å from the plane", "such_places_per_nm2": 0.93, "r²SCAN": {"nearest_site_of_the_clean_cell_A": 1.77, "guest_to_neighbours_A": {"Al": [2.07, 2.07, 2.07], "Ta": [2.22, 2.33, 2.35]}, "guest_Voronoi_volume_A3": 10.6, "largest_move_of_the_host_A": 0.34, "guest_Bader_charge_e": -3.06, "segregation_energy_eV": -0.18}}], "lowest_form": {"segregation_energy_eV": {"r²SCAN": -0.61, "PBEsol": -0.69, "RPBE": -0.57}, "agreement": "The methods agree on the sign. In r²SCAN, PBEsol and RPBE the interface binds the guest. They span 0.12 eV, or 17% of the largest."}, "cohesion": {"method": "The cell is parted between its two materials by 13 Å of vacuum, with a dipole correction, and relaxed. The change in the work of separation is the guest's energy on the faces less that in its lowest form at the interface (Rice and Wang's measure), so a positive one strengthens it and a negative one embrittles it. This is ideal brittle parting, with no plasticity, and it matters only as far as the guest gathers there. r²SCAN relaxed 11 of the potential's forms on the faces. The two materials stay joined at the cell's second interface.", "lab_check": "This sort missed its lab check, of the sign of a guest's effect on adhesion. With the guest in the lowest form that counted on either face, r²SCAN (in some cases r²SCAN+rVV10) had the right sign in 12 of 13 cases where it lowers a measured adhesion, and in 6 of 11 where it raises one (3 of 11 before we found values on oxides' faces unsound, and stopped counting them). With the guest kept on the wire's face those were 9 of 13 and 9 of 11. Most of the measurements are loose, and a bare face can be far more reactive than a real one.", "doubts": ["Some of these results are doubtful; see the notes after them."], "with_the_guest_on_the_face_of_the_wire": {"form": "added, 2.3 Å beneath the outermost plane of the face of CuAl2", "r²SCAN": {"guest_to_neighbours_A": {"Al": [2.17, 2.18, 2.21, 2.24, 2.24, 2.25], "Cu": [2.27]}, "guest_Voronoi_volume_A3": 10.5, "largest_move_of_the_host_A": 1.23, "change_in_work_function_eV": 0.02, "segregation_energy_eV": -1.15}}, "with_the_guest_on_the_face_of_the_other_material": {"form": "added, 1.4 Å beyond the outermost plane of the face of TaN", "r²SCAN": {"guest_to_neighbours_A": {"Ta": [2.18, 2.19, 2.19]}, "largest_move_of_the_host_A": 0.14, "guest_Bader_charge_e": -1.23, "change_in_work_function_eV": -0.03, "segregation_energy_eV": -0.96}, "change_in_work_of_separation_eV_per_guest": {"r²SCAN": -0.34, "PBEsol": 0.04, "RPBE": -0.34}}, "notes_on_the_results": {"doubts": ["A form that counts on the faces moves three or more of the host's atoms by over 0.6 Å in this narrow cell, so its energy may depend on the coverage. ", "In r²SCAN, on the faces, the cell without the guest is magnetic, which may be an artefact.", "The clean CuAl2 parts more easily within itself, so this isn't where the joint would break, and its own atoms may also gain by staying on the other face.", "So its faces are metastable, and the value of a guest that disturbs them is unsure by up to about 1.5 eV."]}}, "structure": {"about": "The lowest form at the interface, relaxed in r²SCAN, in Å, from the guest outwards. The interface is normal to z.", "cell": [[6.001, 6.001, 0.0], [-12.001, 6.001, 0.0], [-0.927, -0.064, 23.993]], "atoms": "B 0.00 0.00 0.00; Cu -0.22 0.15 -1.99; Cu -1.52 -1.40 -0.38; Al 0.21 -0.22 2.09; Al 1.79 1.08 -0.67; Al 0.82 -1.93 -0.77; Al -1.64 1.54 -0.31; Al -0.66 2.56 2.11; Al -2.60 0.60 2.14; Al -1.81 -2.24 2.10; Al 2.23 1.78 2.16; Al 0.24 3.67 -0.71; Al 1.83 -0.85 -3.22; Al -3.74 -0.43 -0.65; Al 1.00 -3.03 2.12; Al 3.06 -1.01 2.09; Al 3.71 -0.84 -0.86; Al 0.75 2.23 -3.12; Al -1.13 -1.90 -3.23; Cu 2.72 -2.80 0.41; Al -2.28 1.15 -3.03; Cu -0.26 0.13 -4.36; Cu -3.45 -2.78 0.29; Cu 2.77 -2.87 -2.04; Ta -0.97 0.96 4.41; Cu -3.18 -2.73 -2.00; Ta -0.17 -1.83 4.37; Ta 1.83 0.16 4.38; Cu -3.09 3.19 -1.72; Al 3.74 1.18 -3.17; Al 0.75 -3.78 -3.26; Al -4.64 2.09 -0.21; Al 4.70 2.06 -0.56; Al -3.38 3.30 2.17; Al 1.81 -4.86 -0.74; Al -4.59 -1.46 2.09; Al -4.11 -0.75 -3.27; Al -1.16 4.16 -3.14; Ta 1.01 2.96 4.39; Ta -2.97 -1.03 4.39; Al 5.00 1.05 2.22; Al -2.06 5.28 -0.74; Al 1.83 1.12 -5.36; Ta 2.64 -2.63 4.43; Cu 5.80 -0.07 0.30; N 0.23 -0.23 5.86; Al -1.18 2.22 -5.31; Al 3.88 -3.90 2.15; Cu -5.95 -0.03 0.44; Al -5.39 1.44 2.24; Cu 2.77 -2.95 -4.45; Al 0.82 -1.84 -5.70; Ta -1.78 3.76 4.42; Ta -3.77 1.76 4.44; Cu -3.16 -2.79 -4.40; Al 4.79 -1.83 -3.32; Cu 5.75 0.28 -2.04; Al 4.62 -4.00 -0.58; Cu -3.19 3.19 -4.21; Cu -4.15 4.61 0.22; Ta 3.83 2.17 4.43; Cu -6.03 0.18 -1.92; Ta 0.64 -4.63 4.42; Ta 4.64 -0.63 4.42; N -0.59 2.57 5.88; N -2.58 0.58 5.88; Al 5.87 -1.82 2.10; N 2.22 1.78 5.87; N -1.78 -2.22 5.87; Al -5.25 2.29 -3.12; Cu 6.06 -2.09 -1.28; Al 3.66 -0.70 -5.43; Al -1.99 -1.07 -6.24; N 1.02 -3.01 5.87; N 3.02 -1.02 5.87; Cu -0.04 0.46 -6.73; Al -3.95 1.00 -5.40; Al 0.76 4.14 -5.38; Al 3.71 -4.96 -3.09; Ta -5.78 -0.24 4.43; Cu 5.86 0.23 -4.45; Ta -0.97 0.97 7.32; Ta -0.18 -1.82 7.32; Ta 1.82 0.18 7.32; Cu -6.22 0.21 -4.29; N -3.38 3.37 5.89; N -4.58 -1.43 5.87; Al 4.78 2.15 -5.71; Cu 2.50 2.96 -6.75; N 5.02 0.98 5.88; Ta -4.57 4.57 4.44; Al -7.55 -0.68 2.12; Cu 3.13 -2.62 -6.77; Al 1.67 -4.71 -6.20; Ta 1.02 2.97 7.32; Ta -2.98 -1.03 7.32; Cu -3.26 3.03 -6.62; N 3.82 -3.82 5.88; Al -2.37 5.35 -5.46; Al 7.76 0.22 2.13; N -5.39 1.38 5.89; Ta 2.62 -2.62 7.31; Al 4.91 -3.78 -5.45; Ta -6.58 2.58 4.41; Al -0.88 3.83 -7.37; Al 7.79 -0.85 -2.96; Ta -1.77 3.77 7.33; Ta -3.77 1.77 7.32; N 5.82 -1.82 5.88; Al 1.72 -0.89 -8.29; Ta 3.82 2.18 7.32; Ta 0.62 -4.62 7.31; Ta 4.62 -0.62 7.32; Cu -0.63 -0.72 -8.66; Al -1.65 1.41 -8.47; Al 1.10 1.84 -8.49; Cu 5.57 -0.16 -6.78; N 0.22 -0.22 8.78; Al 0.00 -3.04 -8.28; Al 6.84 -1.84 -5.43; Cu -6.00 0.27 -6.66; N -2.57 0.57 8.78; N -0.58 2.57 8.78; Al 3.84 1.23 -8.29; N -1.78 -2.22 8.78; N 2.22 1.78 8.78; Cu -2.32 -2.41 -8.67; Ta -5.78 -0.23 7.32; N 1.02 -3.02 8.77; N 3.02 -1.02 8.77; N -7.39 -0.63 5.88; Al 4.25 -1.31 -8.53; Ta -8.57 0.57 4.40; Al -4.46 -1.40 -8.45; Al -4.48 1.45 -8.50; Cu 2.34 -3.52 -8.75; Ta -4.58 4.57 7.32; N 7.82 0.18 5.88; Cu -2.78 3.52 -8.85; N -3.37 3.38 8.77; N -4.58 -1.43 8.77; N 5.02 0.98 8.77; Ta -6.58 2.57 7.32; N 3.82 -3.82 8.76; Ta -0.97 0.97 10.23; N -5.38 1.38 8.77; Ta -0.18 -1.82 10.24; Ta 1.83 0.18 10.24; Al 4.81 -3.94 -8.39; N 5.82 -1.82 8.76; Ta -2.97 -1.03 10.23; Ta 1.03 2.97 10.23; Ta 2.63 -2.62 10.21; Cu 6.48 0.63 -8.74; Ta -0.06 1.01 -10.87; Ta 0.77 -1.78 -10.82; Al 6.89 -1.85 -8.39; Cu -6.56 -0.26 -8.85; Ta -3.77 1.78 10.22; Ta -1.77 3.77 10.24; Ta -2.08 -0.93 -10.85; Ta 2.76 0.22 -10.77; Ta 3.82 2.18 10.24; Ta 0.62 -4.62 10.20; Ta 4.62 -0.62 10.21; Ta -8.58 0.57 7.31; Ta -2.87 1.84 -10.90; Ta 1.97 3.04 -10.86; Ta -0.84 3.82 -10.78; N -7.38 -0.63 8.77; N 0.24 -0.23 11.70; Ta -5.78 -0.23 10.22; N 7.82 0.18 8.76; Ta 3.57 -2.58 -10.90; Ta -4.86 -0.15 -10.90; N -2.57 0.58 11.66; Ta 1.56 -4.58 -10.93; N -0.57 2.58 11.68; Ta 4.76 2.21 -10.82; N 2.23 1.77 11.70; N -1.78 -2.21 11.71; N 1.03 -3.02 11.65; Ta -4.57 4.57 10.21; N 3.02 -1.02 11.66; Ta 5.56 -0.59 -10.89; Al 8.95 0.01 -8.49; Ta -6.57 2.58 10.21; Ta -3.69 4.67 -10.91; Ta -5.67 2.65 -10.84; N -4.58 -1.42 11.66; N -3.37 3.39 11.68; N 5.03 0.97 11.65; N 3.83 -3.82 11.63; N -5.39 1.39 11.64; N 5.82 -1.83 11.64; Ta -8.57 0.57 10.20; Ta -7.69 0.67 -10.91; N -7.38 -0.63 11.68; N 7.83 0.18 11.61"}, "run_times": ["relaxations with the learned potential PET-MAD, which propose the guest's sites, 4 runs (96 to 198 atoms): 154 to 553 s each on 16 vCPUs (AMD EPYC).", "r²SCAN relaxation, 9 runs (96 to 97 atoms): 91 to 408 s each on 8 vCPUs (AMD EPYC, Intel Xeon).", "r²SCAN single point, with a search for lower electronic states, in the DFT code, 3 runs (96 to 97 atoms): 354 to 2,136 s each on 8 vCPUs (AMD EPYC, Intel Xeon).", "PBEsol stresses of the perfect crystal, for its lattice, in the DFT code (6 atoms): 51 s on 16 vCPUs (AMD EPYC).", "PBEsol single point, with a search for lower electronic states, in the DFT code, 2 runs (96 to 97 atoms): 186 to 235 s each on 8 vCPUs (AMD EPYC, Intel Xeon).", "RPBE stresses of the perfect crystal, for its lattice, in the DFT code (6 atoms): 49 s on 16 vCPUs (AMD EPYC).", "RPBE single point, with a search for lower electronic states, in the DFT code, 2 runs (96 to 97 atoms): 235 to 252 s each on 8 vCPUs (AMD EPYC).", "r²SCAN relaxation, 16 runs (198 to 199 atoms): 16 to 37 s each on one H100.", "r²SCAN relaxation, 14 runs (198 to 199 atoms): 446 to 1,360 s each on 16 vCPUs (AMD EPYC, AMD EPYC 9755, Intel Xeon, Intel Xeon 6975P-C).", "r²SCAN single point, with a search for lower electronic states, in the DFT code, 5 runs (198 to 199 atoms): 80 to 444 s each on one H100.", "r²SCAN single point, with a search for lower electronic states, in the DFT code, in which at least one calculation stopped for want of memory, 3 runs: 192 to 304 s each on 16 vCPUs (Intel Xeon, Intel Xeon 6975P-C).", "r²SCAN single point, with a search for lower electronic states, in the DFT code, 3 runs (199 atoms): 564 to 811 s each on 32 vCPUs (AMD EPYC, Intel Xeon).", "r²SCAN single point, with a search for lower electronic states, in the DFT code, 3 runs (199 atoms): 1,529 to 4,037 s each on 16 vCPUs (Intel Xeon).", "PBEsol single point, with a search for lower electronic states, in the DFT code (199 atoms): 683 s on 16 vCPUs (AMD EPYC).", "PBEsol single point, with a search for lower electronic states, in the DFT code, 5 runs (198 to 199 atoms): 44 to 85 s each on one H100.", "RPBE single point, with a search for lower electronic states, in the DFT code (199 atoms): 851 s on 16 vCPUs (Intel Xeon).", "RPBE single point, with a search for lower electronic states, in the DFT code, 5 runs (198 to 199 atoms): 32 to 209 s each on one H100."]}